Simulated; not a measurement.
{"formula": "CaBe2As2", "space_group": "P-3m1", "property": "surface energy and band edges", "of": {"face": "(0 0 0 1)", "termination": "Be, with As at 0.65 Å beneath it as cut"}, "method": {"name": "r²SCAN on a slab, with HSE06 for the band edges that are marked so", "program": "dft", "known_error": "In our tests on ten faces, ionisation energies were on average 0.4 eV off in HSE06 and 0.8 in r²SCAN, and up to 1.1 and 1.7 too low (MgO), and seven faces' affinities 0.3 and 0.4 eV off on average, and up to 0.9 and 1.2; the surface energy is untested."}, "notes": ["The band edges are the crystal's own, and leave out the face's states in the gap.", "The cut breaks 15.4 Be–As (2.33 Å) bonds per nm², for the two new faces together.", "The slab is bare and stoichiometric. A learned potential (PET-OMat) chose its cut and starting positions, from which r²SCAN relaxed it, with its middle held. A reconstruction may have been missed."], "structure": {"cell": {"a": 3.873, "c": 6.788}, "sites": [["Ca", "1a", 0, 0, 0], ["Be", "2d", "1/3", "2/3", 0.3766], ["As", "2d", "1/3", "2/3", 0.7193]], "relaxed_in": "r²SCAN", "starting_structure": "a calculated one from the Materials Project", "slab": {"atoms": 15, "thickness_A": 20.4, "surface_cell": {"a": 3.87, "b": 3.87, "gamma": 120.0}}}, "values": {"surface_energy_J_per_m2": 0.56, "ionisation_energy_eV": 4.69, "electron_affinity_eV": 3.72, "ionisation_energy_hse06_eV": 4.84, "electron_affinity_hse06_eV": 3.58, "gap_at_face_eV": 0.85, "empty_surface_states_below_conduction_bottom_eV": 0.12, "tensile_surface_stress_averaged_over_directions_N_per_m": 1.2, "outer_atoms_move_out_from_slab_middle_A": {"Be": -0.29}}, "ground_state": {"method": "r²SCAN", "program": "dft", "energy_above_hull_meV_per_atom": 0, "magnetic_order": "none"}, "notes_on_the_results": {"notes": ["The remaining notes are on the crystal's structure and ground state.", "At its size, the gap in r²SCAN is typically 20 to 40% too narrow, by our tests, and can be under half the real one."]}, "run_times": {"this_property": ["The learned potential PET-OMat, first guess at the structure, which DFT may not use (5 atoms): 8 s on 4 vCPUs (Intel Xeon).", "The learned potential PET-OMat, screening and relaxations of candidate slabs, 3 runs (at most 128 atoms): from 16 s (1 face) to 2.0 min (12 faces) on 16 vCPUs, summing to 2.9 min.", "r²SCAN relaxation in a fixed cell, 3 runs (cell with vacuum): from 9 s (10 atoms, 36 k-points, 4 steps) to 37 s (25 atoms, 18 k-points, 4 steps) on 4 vCPUs (AMD EPYC), summing to 58 s.", "r²SCAN relaxation in a fixed cell, 3 runs (18 k-points, cell with vacuum): from 18 s (30 atoms, 5 steps) to 22 s (45 atoms, 3 steps) on 16 vCPUs (AMD EPYC), summing to 59 s.", "r²SCAN single point, 9 runs: from 4 s (10 atoms, 25 k-points, cell with vacuum) to 83 s (25 atoms, 32 k-points, cell with vacuum) on 4 vCPUs, summing to 2.8 min.", "r²SCAN single point, 3 runs (cell with vacuum): from 14 s (30 atoms, 24 k-points) to 26 s (35 atoms, 32 k-points) on 16 vCPUs (AMD EPYC), summing to 64 s.", "r²SCAN single point with band energies, 2 runs (cell with vacuum): 47 s (35 atoms, 32 k-points, bands at 32 k-points) and 60 s (45 atoms, 24 k-points, bands at 21 k-points) on 16 vCPUs (AMD EPYC).", "r²SCAN single point with band energies, 3 runs: from 4 s (5 atoms, 196 k-points, bands at 1 k-point) to 14 s (15 atoms, 64 k-points, bands at 16 k-points, cell with vacuum) on 4 vCPUs (AMD EPYC), summing to 22 s.", "HSE06 single point with band energies (5 atoms, 196 k-points, bands at 1 k-point): 15 s on 16 vCPUs (Intel Xeon).", "HSE06 single point, 3 runs (cell with vacuum): from 10 s (10 atoms, 25 k-points) to 58 s (30 atoms, 10 k-points) on 16 vCPUs (AMD EPYC), summing to 1.8 min.", "Together these used 2.6 vCPU-hours.", "These runs were for 3 cuts of its faces together."]}}